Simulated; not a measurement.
{"formula": "ScS", "space_group": "Fm-3m", "property": "dilute substitutional solute", "of": {"solute": "Cu"}, "method": {"name": "r²SCAN supercell, relaxed in a fixed cell and corrected for its strain", "program": "dft", "known_error": "In pure non-magnetic metals, plain r²SCAN missed 22 measured heats of solution by 0.13 eV on average and up to 0.5, 32 changes of volume by 0.6 Å³ and up to 3.8, with transition metals' the worst, and 18 bindings with a vacancy by 0.07 eV and up to 0.2, and all three heats at saturation were 0.3 to 0.7 eV too high; no compound was checked."}, "notes": ["One atom of Cu took the place of one of S or Sc in a supercell of 54 atoms that repeats every 11.0 Å, and the atoms were relaxed in the fixed cell. Each of two unlike sites was calculated.", "The remaining notes are on the crystal's structure and ground state.", "A real form can lie above another if it is made at high pressure or temperature. DFT can also misrank two forms, as r²SCAN puts rutile above anatase, and hcp Co above bcc."], "caution": "The crystal's structure or ground state is in some doubt; see the notes after the results.", "structure": {"cell": {"a": 5.209}, "sites": [["Sc", "4a", 0, 0, 0], ["S", "4b", 0.5, 0.5, 0.5]], "relaxed_in": "r²SCAN", "starting_structure": "a calculated one from the Materials Project"}, "values": {"replaces": "S", "heat_of_solution_from_its_element_eV": -0.37, "chemical_potential_of_the_replaced_atom_for_that_heat_from_its_element_eV": -4.1, "heat_of_solution_at_saturation_eV": 0.09, "change_of_volume_Å3_per_solute_atom": 1.9, "strongest_binding_with_a_neighbouring_vacancy_that_is_not_rare_at_that_chemical_potential_eV": -0.06, "that_vacancy_is_of": "S"}, "ground_state": {"method": "r²SCAN", "program": "dft", "energy_above_hull_meV_per_atom": 16, "magnetic_order": "none"}, "notes_on_the_results": {"notes": ["Its heat of solution on S is −0.37 eV, counted from fcc Cu (space group Fm-3m), so dissolving it gives off heat. That is for the growth of the host that favours the solute most, with a chemical potential, counted from the element at 0 K, of −4.10 eV for S, in equilibrium with solid Sc₆S₅ from Alexandria. The heat would be 1.75 eV on Sc, in the growth that favours each. So those differences needn't be site preferences. The Cu prefers the site of S to that of Sc by 2.96 eV where the host is grown poorest in S, and the site of S to that of Sc by 1.28 eV where it is poorest in Sc. At saturation the heat on S is 0.09 eV, with chemical potentials, counted from the elements at 0 K, of −0.16 eV for Cu and −3.81 eV for S, in equilibrium with solid Sc₂CuS from Alexandria. That heat depends on how stable solid Sc₂CuS really is, for which only a predicted structure was used. The higher the heat at saturation, the less dissolves.", "With the Cu on S, relaxing moves the nearest atoms: 6 Sc by 0.02 Å inwards. The Cu stays on the site, and as nearest neighbours has 6 Sc at 2.58 Å. By the cell's stress and the host's bulk modulus, each atom of Cu would swell the crystal by 1.9 Å³, or 11% of a mean atom's volume. The Cu has next to no moment.", "On Sc the Cu would change the volume by +3.4 Å³, ends 1.01 Å off the site, and has 3 S at 2.24 Å.", "Its binding energy with a vacancy of S at 3.68 Å is −0.06 eV, so they repel. There the Cu, which is on S, moves 0.03 Å towards the empty site. With other neighbours it is −0.80 eV for Sc at 2.60 Å. Each is counted from the solute and the vacancy in cells of their own, with every cell corrected for its strain. A lone vacancy takes 0.14 eV on S and 0.76 eV on Sc, in the growth for which the heat of solution is given. A kind that takes over 0.3 eV more than the cheapest is rare, and its binding doesn't count.", "No site between the atoms was calculated. Each cell was relaxed again after the Cu, or a lone vacancy's neighbour, had been pushed 0.3 Å off its place, so that no symmetry could hold it. That lowered the cell's energy by 0.15 eV for the lone Cu on Sc, and the results above are for that form. A lower form may still have been missed. Zero-point motion and the entropy of vibrations are left out.", "The remaining notes are on the crystal's structure and ground state.", "The crystal lies 16 meV per atom above another structure of this formula, one built by analogy with a form of ScTe, in space group P6_3/mmc."]}, "run_times": {"this_property": ["Choice of a supercell: 4 s on 16 vCPUs (AMD EPYC).", "r²SCAN single point (2 atoms, 18×18×18 k-mesh): 4 s on 4 vCPUs (AMD EPYC).", "r²SCAN single point, 2 runs (2 atoms, 18×18×18 k-mesh): 7 s each on 4 vCPUs (AMD EPYC).", "r²SCAN single point, 18 runs: from 8 s (53 atoms, 16 k-points, spin-polarised) to 4.0 min (54 atoms, 6×6×6 k-mesh) on 16 vCPUs (AMD EPYC), summing to 17 min.", "r²SCAN relaxation in a fixed cell, 20 runs (16 k-points): from 10 s (54 atoms, 3 steps) to 53 s (54 atoms, 8 steps) on 16 vCPUs (AMD EPYC), summing to 8.8 min.", "Together these used 7.0 vCPU-hours.", "Its runs, timed or not, include those on the perfect crystal, but not any shared ones behind its elements' energies and its competing phases."]}}